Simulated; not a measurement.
{"formula": "LiBi3O4Cl2", "space_group": "Amm2", "property": "relaxed structure and formation energy", "method": {"name": "r²SCAN", "program": "dft", "known_error": "On oxides and halides in our tests, it missed measured formation enthalpies by 0.07 eV per atom and volumes by 1% on average. Its competing phases and elements may have used any of our builds. Put on one zero, their energies agreed within 0.13 meV per atom in nine of ten, but about one magnetic run in fifty ended in another state."}, "notes": ["A learned potential took the relaxation's first steps, and DFT finished it. No distortion of lower symmetry was looked for, except any that an order of spins or orbitals brings, so the crystal may be unstable against one.", "The values with spin–orbit coupling rest on a further run, with no atom moved. All the others leave it out. In our tests on four compounds of Pb, formation energies lay 0.12 eV per atom below measured enthalpies on average without the coupling, and 0.03 below with it.", "The hull is built from a list of measured and predicted phases of these elements, in the same method. Most of those were relaxed by a learned potential and then loosely by DFT, which in a few left the potential's cell as it was.", "Without spin–orbit coupling, which lowers free atoms of Tl, Pb, Bi and Po, the cohesive energy is too high.", "A label such as Bi1 counts that element's sites, in the structure's order.", "The formation energy is relative to bcc Li, rhombohedral Bi, O₂ molecules and Cl₂ molecules.", "The relaxed crystal is itself among the listed phases, one from the Materials Project.", "With spin–orbit coupling a gap in r²SCAN is usually too narrow, so it needn't be nearer the real one than the gap without."], "structure": {"cell": {"a": 5.453, "b": 5.458, "c": 12.173}, "sites": [["Li", "2a", 0, 0, 0], ["Bi", "2a", 0, 0, 0.3543], ["Bi", "2b", 0.5, 0, 0.5451], ["Bi", "2b", 0.5, 0, 0.8576], ["O", "8f", 0.2527, 0.2463, 0.45], ["Cl", "2a", 0, 0, 0.7127], ["Cl", "2b", 0.5, 0, 0.2026]], "relaxed_in": "r²SCAN", "before_relaxation": {"source": "a calculated one from the Materials Project", "space_group": "Amm2", "cell": {"a": 5.514, "b": 5.514, "c": 12.346}, "sites": [["Li", "2a", 0, 0, 0], ["Bi", "2a", 0, 0, 0.3557], ["Bi", "2b", 0.5, 0, 0.5458], ["Bi", "2b", 0.5, 0, 0.8591], ["O", "8f", 0.2524, 0.2466, 0.4516], ["Cl", "2a", 0, 0, 0.7153], ["Cl", "2b", 0.5, 0, 0.2056]]}}, "values": {"formation_energy_eV_per_atom": -1.54, "energy_above_hull_meV_per_atom": 6, "cohesive_energy_eV_per_atom": 3.78, "band_gap_eV": 3.05, "gap_is_direct": false, "least_direct_gap_eV": 3.35, "density_g_per_cm3": 7.05, "volume_Å3_per_atom": 18.11, "magnetic_order": "none", "formation_energy_with_spin_orbit_eV_per_atom": -1.406, "band_gap_with_spin_orbit_eV": 2.63, "least_direct_gap_with_spin_orbit_eV": 3.06, "dimensions_of_bonding": 3, "is_polar": true, "nearest_neighbours_Å": {"Li–O": 2.05, "Bi–O": 2.23, "Bi–Cl": 3.23}, "neighbours": {"Li": "4 O at 2.05 Å [LiO₄, all to one side, with angles of 85 and 145°]", "Bi1 and Bi3": "4 O at 2.24 to 2.25 Å, 4 Cl at 3.23 to 3.32 Å and 2 Li at 3.23 to 3.26 Å", "Bi2": "4 O at 2.23 Å and 4 Cl (2 at 3.34 and 2 at 3.41 Å)", "O": "1 Li at 2.05 Å and 3 Bi (1 at 2.23, 1 at 2.24 and 1 at 2.25 Å)", "Cl1 and Cl2": "6 Bi at 3.23 to 3.41 Å"}, "shortest_distances_of_other_pairs_Å": {"Bi–Bi": 3.56}, "lowest_mixture_of_other_formulas": [{"formula": "Bi24O31Cl10", "space_group": "P2/c", "share_of_atoms": 0.765, "formation_energy_eV_per_atom": -1.369, "structure_is_from": "the Materials Project"}, {"formula": "LiCl", "space_group": "Fm-3m", "share_of_atoms": 0.165, "formation_energy_eV_per_atom": -2.071, "structure_is_from": "the Materials Project"}, {"formula": "LiBiO2", "space_group": "C2/c", "share_of_atoms": 0.071, "formation_energy_eV_per_atom": -1.602, "structure_is_from": "the Materials Project"}], "energy_above_that_mixture_meV_per_atom": -39}, "notes_on_the_results": {"notes": ["Through its 4 O, Li shares edges with 4 Bi, and corners with 4 Bi. Through its 4 O and 4 Cl, Bi1 shares faces with 4 Bi, edges with 2 Li and 6 Bi, and corners with 4 Bi. Through its 4 O and 4 Cl, Bi2 shares a face with 1 Bi, edges with 8 Bi, and corners with 4 Li and 8 Bi. Through its 4 O and 4 Cl, Bi3 shares faces with 5 Bi, edges with 2 Li and 2 Bi, and corners with 8 Bi.", "The crystal lies 6 meV per atom above another structure of this formula, one from the Materials Project in space group Cmcm. That structure has a formation energy of −1.546 eV per atom and 18.2 Å³ per atom, and is listed with 20 atoms in its primitive cell. On its own mesh of k-points, that structure's gap is 3.3 eV in r²SCAN.", "No moments survive from a start with parallel spins.", "The band gap is indirect, from a point near k = (0.47, 0.57, 0.02) to Γ. The least direct gap lies at Γ. Here k is in the reciprocal axes of the conventional cell.", "Without spin–orbit coupling, a wide gap in r²SCAN of an oxide of Bi is typically within about 10% of the measured edge of absorption."]}, "run_times": {"relaxation_and_ground_state": ["The learned potential PET-MAD, first guess at the structure, which DFT may not use (10 atoms): 11 s on 4 vCPUs (AMD EPYC).", "r²SCAN single point, 2 runs (10 atoms): 8 s (36 k-points) and 17 s (75 k-points, spin-polarised) on 4 vCPUs (Intel Xeon).", "r²SCAN relaxation (10 atoms, 75 k-points, 6 steps): 21 s on 4 vCPUs (Intel Xeon).", "r²SCAN relaxation (10 atoms, 200 k-points, 2 steps): 13 s on 16 vCPUs (Intel Xeon).", "r²SCAN single point with band energies, 3 runs (10 atoms, 75 k-points): from 14 s (bands at 15 k-points) to 19 s (bands at 63 k-points) on 4 vCPUs (Intel Xeon), summing to 49 s.", "r²SCAN+SOC single point with band energies (10 atoms, 36 k-points, bands at 10 k-points): 22 s on 4 vCPUs (Intel Xeon).", "r²SCAN+SOC single point with band energies (10 atoms, 36 k-points, with a search for the band edges over many further k-points): 11 s on 16 vCPUs (Intel Xeon).", "Together these used 15 vCPU-minutes."]}}